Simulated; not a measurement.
{"formula": "Ca2Ir3ZnSi4", "space_group": "P-4m2", "property": "plasma frequency and Fermi velocity", "method": {"name": "r²SCAN", "program": "The DFT code and BoltzTraP2 26.3.1", "known_error": "In our tests on 28 metals, its plasma frequencies missed the measured ones by 13% in the median and were mostly too high, most of all in the magnets Fe and FeSn, at 1.7 and 2.6 times the measured."}, "notes": ["BoltzTraP2 interpolated the bands from 765 irreducible k-points. The sums over the Fermi surface are at 300 K, without spin–orbit coupling. The plasma frequency is Drude's, unscreened. All electrons are taken to have one mean free path λ, which isn't calculated. Correlations that make electrons heavier are left out."], "values": {"plasma_frequency_eV": 4.5, "rms_fermi_velocity_1e5_m_per_s": 5.16, "resistivity_times_mean_free_path_1e-16_ohm_m2": 13.3, "lowest_plasma_frequency_eV": 3.15, "highest_plasma_frequency_eV": 5.03, "resistivity_times_mean_free_path_along_best_axis_1e-16_ohm_m2": 10.6, "resistivity_times_mean_free_path_along_worst_axis_1e-16_ohm_m2": 27.5}, "structure": {"cell": {"a": 4.076, "c": 10.175}, "sites": [["Ca", "2g", 0, 0.5, 0.2528], ["Ir", "1a", 0, 0, 0], ["Ir", "2g", 0, 0.5, 0.6262], ["Zn", "1b", 0.5, 0.5, 0], ["Si", "1c", 0.5, 0.5, 0.5], ["Si", "1d", 0, 0, 0.5], ["Si", "2g", 0, 0.5, 0.8631]], "relaxed_in": "r²SCAN", "starting_structure": "a calculated one from the Alexandria database"}, "ground_state": {"method": "r²SCAN", "program": "dft", "energy_above_hull_meV_per_atom": 94, "magnetic_order": "none"}, "notes_on_the_results": {"notes": ["The plasma frequency is 5.03 eV in the ab plane and 3.15 along c, with a root mean square of 4.50. On their own k-mesh, these sums have 0.49 states per eV and atom at the Fermi level.", "The resistivity times λ is 10.6 × 10⁻¹⁶ Ω m² in the ab plane and 27.5 along c, with a harmonic mean of 13.3."]}, "run_times": {"this_property": ["r²SCAN single point with band energies (10 atoms, 256 k-points, bands at 56 k-points): 16 s on 4 vCPUs (AMD EPYC).", "r²SCAN single point with band energies, 6 runs (10 atoms, 256 k-points): from 14 s (bands at 320 k-points) to 23 s (bands at 765 k-points) on 16 vCPUs (AMD EPYC), summing to 1.7 min.", "BoltzTraP2, band interpolation and Boltzmann transport, 4 runs (10 atoms, 7 bands): from 4 s (56 irreducible k-points) to 7 s (765 irreducible k-points) on 4 vCPUs (AMD EPYC), summing to 19 s.", "Together these used 30 vCPU-minutes."]}}